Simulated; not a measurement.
{"material": "amorphous Ge₂₆Sn₁₀Se₆₄", "nominal_atomic_percent": {"Ge": 26.0, "Se": 64.0, "Sn": 10.0}, "how_its_cells_were_made": "A learned potential (a NEP) cooled 6 melts of about 100 atoms (starting temperature 1200 K) at 0.7 K/ps, under 0.3 GPa, and another, PET-MAD, annealed them. VASP, in r²SCAN+rVV10 without spin, then relaxed each glass's atoms and volume at 0 K. The melts were cooled under a load, which was chosen to bring six trial glasses near their measured densities. So fast a quench leaves more disorder than a real glass has, and the composition may really crystallise or unmix.", "cells": 6, "density": {"method": "The volume that VASP's r²SCAN+rVV10 gave after the learned potential's quench.", "known_error": "It was about 4% under the measured density in 32 chalcogenide glasses and films.", "g_per_cm3": 4.5}, "thermal_conductivity": {"method": "Calculated by the harmonic theory of Allen and Feldman, in r²SCAN+rVV10 without spin, by our plane-wave PAW DFT code. That relaxed each cell's atoms again at its volume, to 0.003 eV/Å, and found its force constants by perturbation theory, at 300 eV and Γ. They were interpolated to 4×4×4 wavevectors, with the long-ranged forces of the Born charges. Those forces are left out in cell 6, and the levels there are smeared by 0.05 eV. A mode's diffusivity sums its couplings to the others by the heat flux, and we gave that sum's delta function a Gaussian's standard deviation of 0.39 to 0.4 meV, which is four spacings of the lower half of the modes. The modes have Bose–Einstein statistics, and the structure is frozen at every temperature. Anharmonicity, the long free paths of sound waves, any electrons' heat and a film's interfaces are left out.", "known_error": "It usually reads low, and it failed its check on changes. For about 35 chalcogenide glasses and films at room temperature, it gave a median of about 0.75 of the measured value, and 0.6 to 1.15 for eight in ten. Most bulk selenides read about 0.7, as did Ge₂Sb₂Te₅, the best-measured film, while one laboratory's films and two Te-rich glasses mostly read high. It followed the changes among bulk Ge–Ga–Se glasses, but among like tellurides it did worse than assuming none. Other temperatures are unchecked, and many such glasses soften or crystallise below 600 K.", "numerical_tests": "In tests on about ten chalcogenide cells, another k-point moved the value at 300 K by up to 4%, and the recommended 500 eV by about 1% at most. Leaving out the Born charges' forces lowered it by 2 to 6%. VASP's force constants, with our own sum, gave 7% more in one cell. Twice the atoms moved GeSe₂'s by −1 ± 3%.", "at_300_k_w_per_m_k": 0.152, "its_standard_error_over_the_cells": 0.003, "by_cell_at_300_k_w_per_m_k": {"1": 0.15, "2": 0.153, "3": 0.142, "4": 0.157, "5": 0.15, "6": 0.161}, "thermal_diffusivity_at_300_k_mm2_per_s": 0.116, "by_temperature_w_per_m_k": {"100 K": 0.135, "150 K": 0.145, "200 K": 0.149, "250 K": 0.151, "300 K": 0.152, "400 K": 0.153, "500 K": 0.154, "600 K": 0.154}, "notes_on_the_results": {"cautions": ["Cell 6: Its response to a field was very uneven, or off by over 10% by the program's estimate, so it was run again without the field."]}}, "minimum_thermal_conductivity": {"method": "Cahill and Pohl's formula, for comparison, with the speeds of sound from Voigt's averages of VASP's r²SCAN+rVV10 elastic constants. For those a learned potential proposed how the ions follow a strain.", "known_error": "It reads high. For about 35 chalcogenides, the value at 300 K was a median 1.3 times the measured one, and 1.1 to 2.1 for eight in ten. Such cells' Young's moduli average about 14% under the measured ones, so the speeds are probably a little low.", "longitudinal_and_transverse_speeds_km_per_s": [2.25, 1.21], "at_300_k_w_per_m_k": 0.27, "at_high_temperature_w_per_m_k": 0.27}, "thermodynamics": {"method": "Our harmonic sums over the same r²SCAN+rVV10 modes of our DFT code, at constant volume.", "known_error": "They weren't checked against measurements. They leave out anharmonicity, expansion, the glass transition and the configurational entropy.", "heat_capacity_j_per_g_k": {"100 K": 0.212, "150 K": 0.253, "200 K": 0.273, "250 K": 0.284, "300 K": 0.291, "400 K": 0.297, "500 K": 0.301, "600 K": 0.303}, "vibrational_entropy_at_300_k_j_per_k_and_mole_of_atoms": 40.8, "zero_point_energy_mev_per_atom": 27.1}, "vibrations": {"method": "Our sums over the same harmonic r²SCAN+rVV10 modes and Allen–Feldman diffusivities of our DFT code, with the cells pooled. A participation ratio is 1 where all atoms share a mode's energy equally.", "known_error": "They weren't checked against measurements. In four cells of various glasses, VASP's wavenumbers agreed within about 5 cm⁻¹ (root mean square). So small a cell describes the lowest band poorly, and overstates a localised mode's participation ratio.", "columns": ["per cent of the modes", "their mean diffusivity in mm²/s", "per cent of the conductivity at 300 K", "their mean participation ratio at Γ", "per cent of the infrared intensity at Γ, by the Born charges of cells 1, 2, 3, 4 and 5"], "by_wavenumber_per_cm": {"0 to 20": [2.4, 0.504, 10.8, 0.37, 0.1], "20 to 40": [7.8, 0.302, 21.5, 0.43, 0.7], "40 to 60": [10.3, 0.203, 18.9, 0.43, 1.8], "60 to 80": [11.1, 0.162, 16.1, 0.45, 2.4], "80 to 100": [10.7, 0.13, 12.5, 0.43, 3.6], "100 to 120": [7.6, 0.093, 6.3, 0.37, 3.8], "120 to 140": [6.0, 0.065, 3.4, 0.27, 3.5], "140 to 160": [3.9, 0.036, 1.2, 0.16, 5.8], "160 to 180": [3.2, 0.02, 0.6, 0.1, 4.6], "180 to 200": [6.1, 0.024, 1.3, 0.15, 6.3], "200 to 220": [4.8, 0.016, 0.7, 0.12, 5.4], "220 to 240": [4.1, 0.022, 0.7, 0.1, 12.0], "240 to 260": [4.8, 0.044, 1.7, 0.16, 18.5], "260 to 280": [5.3, 0.042, 1.7, 0.16, 12.2], "280 to 300": [6.2, 0.035, 1.6, 0.15, 10.8], "300 to 320": [4.9, 0.028, 1.0, 0.12, 7.3], "320 to 340": [0.8, 0.01, 0.1, 0.05, 1.2]}}, "dielectric_response": {"method": "Perturbation theory in r²SCAN+rVV10 by our DFT code, on one shifted k-point, with the ions' part from the harmonic modes at Γ. One soft mode can dominate that part in a cell, so these are medians over cells 1, 2, 3, 4 and 5.", "known_error": "These weren't checked against measurements, and defect levels in a quenched cell's gap can inflate them. In 99 chalcogenide cells the electronic constant was a median 6% above that of a method in VASP, and the static one 9%. In cells 1, 3 and 5, the program warned that the k-points may be too few for this response.", "electronic_dielectric_constant": 7.43, "static_dielectric_constant": 12.1, "mean_born_charges_e": {"Ge": 2.45, "Se": -1.42, "Sn": 2.73}}, "run_times": ["r²SCAN+rVV10 relaxation, perturbation theory with a field and Allen–Feldman sums in our DFT code, 6 runs (100 atoms): 986 to 1,406 s each on 16 vCPUs (AMD EPYC).", "r²SCAN+rVV10 relaxation, perturbation theory and Allen–Feldman sums in our DFT code (100 atoms): 1,197 s on 16 vCPUs (Intel Xeon)."]}